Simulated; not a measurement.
{"property": "binding energies and charge levels of a defect pair", "host": "silicon", "formula": "Si", "space_group": "Fd-3m", "defect": "Pt on a site of Si next to Sn on a site of Si", "symbol": "Pt_Si–Sn_Si", "method": "The defects' values and the gaps are calculated by DFT, and not measured. The main ones are the hybrid HSE06's, with r²SCAN's beside them where those were obtained. The program is the DFT code, a plane-wave PAW code, at 420 eV, with one mean-value k-point in each supercell. In every functional the cell is held at r²SCAN's lattice, and the host's sites and the distances between them are r²SCAN's. At each charge r²SCAN relaxed many starts in the small cell (sites, bonds made or broken, spins and random moves), and the best of those in the main cell. HSE06 then relaxed the best few at the charges that might be stable, with further starts where a carrier might settle on one atom. In the main cell the lowest states' energies add r²SCAN's change from that k-point to a 2×2×2 mesh. Charged cells have Kumagai and Oba's correction (Phys. Rev. B 89, 195205), by our own code, with the static permittivity. Band edges are the perfect crystal's in the same functional, a hybrid's from a coarse mesh plus r²SCAN's change to a fine one, and they aren't shifted to the measured gap. As a check of the size, r²SCAN's lowest structures were relaxed again in the large cell. There is no spin–orbit coupling, dispersion term or vibrational energy. Each run's spin is collinear and fixed. Open shells with no net spin were tried only on dangling bonds in a covalent crystal, or where some moments had turned over by themselves. Holes on separate anions were mostly tried only with parallel spins, so their net spin is undecided.", "known_error": "Against 60 measured levels of pairs, most of them in Si and none a deep one in an oxide, this method's HSE06 missed by 0.09 eV on average and by at most 0.42, so close levels or spins may be in the wrong order, and 14 of the 60 came out metastable or at or beyond a band's edge. Against 18 measured binding energies HSE06 missed by 0.21 eV on average and by at most 0.74, nearly always binding too strongly. Other functionals' values weren't checked against measurements. Levels in wide-gap oxides and nitrides are probably less sure, since they move with the share of exact exchange. The large cell moved about 95% of r²SCAN's levels and bindings by 0.09 eV or less, though it tends to move a layered host's further. Searching 61 defects again, with three times the random moves, found a lower state in HSE06 for 5 of them, by 0.2 to 0.5 eV, and at 7 of 183 stable charges.", "definitions": "The two parts are nearest neighbours of their kinds of site, and an interstitial lies beside its partner or on an atom beside it. A binding energy is the separate parts' energy less the pair's, so it's positive where they attract. At a fixed charge the parts share it in the cheapest way that their counted states allow, which may leave a hole (h⁺) or an electron (e⁻) to the crystal. At a given Fermi level each has its own stable charge, and electrons come and go at that level. A neutral defect is the lowest of its neutral state and its charged ones with their carriers given to the crystal, at the band's edge or self-trapped. Each charge has the lowest sites, shape and spin that were found for it, so a level may join states on unlike sites. Levels are thermodynamic. Stable charges, structures and unlabelled values are HSE06's. A level at or just beyond an edge is of a localised state, and may lie inside the real gap, above all where HSE06's is too narrow. Another functional's values are for the same charges, from its own valence band, and may lie outside its own gap. They're left out where no such state was obtained in it, or its lowest isn't counted. A state isn't counted if a carrier has over 30% of its weight spread on the far half of the atoms, so shallow, hydrogen-like levels are missing, and such a donor or acceptor shows as charged across the gap. Nor is one in which the host breaks down at an extreme charge, by joining its anions with more holes than the parts bring or by further atoms leaving their sites, though most that have a milder charge's shape do count, as do most pairs with v_O at +2. Such states weren't searched in full. A state's energy is its cell's less the perfect cell's, with its electrons exchanged at the valence band's top and no reservoir for its atoms. Its nearest atoms are in Å from its middle. An atom's moment is the spin in its share of the cell, which can be a neighbour's dangling bond's. A small v is a vacancy.", "notes_with_values_in_HSE06_unless_they_name_another_method": ["Some of these results are doubtful; see the notes after them."], "band_gap_eV": {"HSE06": 1.14, "r2SCAN": 0.77}, "binding_energies": {"at_fixed_charge": [{"reaction": "Pt_Si(+2) + Sn_Si(0) → Pt_Si–Sn_Si(+2)", "binding_eV": {"HSE06": 0.24, "r2SCAN": 0.18, "r2SCAN_in_the_large_cell": 0.17}}, {"reaction": "Pt_Si(+1) + Sn_Si(0) → Pt_Si–Sn_Si(+1)", "binding_eV": {"HSE06": 0.23, "r2SCAN": 0.18, "r2SCAN_in_the_large_cell": 0.17}}, {"reaction": "Pt_Si(0) + Sn_Si(0) → Pt_Si–Sn_Si(0)", "binding_eV": {"HSE06": 0.25, "r2SCAN": 0.2, "r2SCAN_in_the_large_cell": 0.19}}, {"reaction": "Pt_Si(-1) + Sn_Si(0) → Pt_Si–Sn_Si(-1)", "binding_eV": {"HSE06": 0.11, "r2SCAN": 0.06, "r2SCAN_in_the_large_cell": 0.09}}], "by_fermi_level_in_HSE06": [{"fermi_level": "the valence band's top", "reaction": "Pt_Si(+2) + Sn_Si(0) → Pt_Si–Sn_Si(+2)", "binding_eV": {"HSE06": 0.24}}, {"fermi_level": "mid-gap", "reaction": "Pt_Si(0) + Sn_Si(0) → Pt_Si–Sn_Si(0)", "binding_eV": {"HSE06": 0.25}}, {"fermi_level": "the conduction band's bottom", "reaction": "Pt_Si(-1) + Sn_Si(0) → Pt_Si–Sn_Si(-1)", "binding_eV": {"HSE06": 0.11}}], "between_neutral_defects_in_HSE06": {"binding_eV": {"HSE06": 0.25}, "with_their_carriers_in_the_crystal": []}}, "stable_charges_in_HSE06": [2, 1, 0, -1], "charge_transition_levels": [{"transition": "(+2/+1)", "above_valence_band_eV": {"HSE06": 0.06, "r2SCAN": -0.06, "r2SCAN_in_the_large_cell": -0.04}, "below_conduction_band_in_HSE06_eV": 1.09}, {"transition": "(+1/0)", "above_valence_band_eV": {"HSE06": 0.36, "r2SCAN": 0.25, "r2SCAN_in_the_large_cell": 0.23}, "below_conduction_band_in_HSE06_eV": 0.78}, {"transition": "(0/-1)", "above_valence_band_eV": {"HSE06": 0.99, "r2SCAN": 0.77, "r2SCAN_in_the_large_cell": 0.77}, "below_conduction_band_in_HSE06_eV": 0.16}], "parts_alone": {"Pt_Si": {"stable_charges_in_HSE06": [2, 1, 0, -1], "charge_transition_levels": [{"transition": "(+2/+1)", "above_valence_band_eV": {"HSE06": 0.05, "r2SCAN": -0.06, "r2SCAN_in_the_large_cell": -0.04}, "below_conduction_band_in_HSE06_eV": 1.09}, {"transition": "(+1/0)", "above_valence_band_eV": {"HSE06": 0.38, "r2SCAN": 0.27, "r2SCAN_in_the_large_cell": 0.26}, "below_conduction_band_in_HSE06_eV": 0.76}, {"transition": "(0/-1)", "above_valence_band_eV": {"HSE06": 0.84, "r2SCAN": 0.63, "r2SCAN_in_the_large_cell": 0.67}, "below_conduction_band_in_HSE06_eV": 0.3}]}, "Sn_Si": {"stable_charges_in_HSE06": [0], "charge_transition_levels": []}}, "states": [{"method": "HSE06, with r²SCAN's change to the finer mesh in its energy", "charge": 2, "stable_for_fermi_levels_eV": [0.0, 0.06], "net_spin_μB": 0, "structure": "One Pt lies on a 4-fold site of Si, with 3 Si at 2.35 to 2.36 Å and 1 Sn at 2.60 Å. One Sn lies on a 4-fold site of Si, with 3 Si at 2.55 to 2.56 Å and 1 Pt at 2.60 Å. Those two atoms are 2.60 Å apart.", "energy_eV": {"HSE06": -17280.385}, "of_which_Kumagai_Oba_correction_eV": 0.532, "nearest_atoms": ["Pt -0.77 0.74 -0.74", "Sn 0.77 -0.74 0.74", "Si 0.75 2.01 -2.01", "Si -2.02 -0.77 -2.06", "Si -2.02 2.06 0.77", "Si 2.22 -2.20 -0.78", "Si 2.21 0.78 2.20", "Si -0.76 -2.19 2.19"]}, {"method": "HSE06, with r²SCAN's change to the finer mesh in its energy", "charge": 1, "stable_for_fermi_levels_eV": [0.06, 0.36], "net_spin_μB": 1, "structure": "One Pt lies on a 4-fold site of Si, with 3 Si at 2.34 to 2.36 Å and 1 Sn at 2.59 Å. One Sn lies on a 4-fold site of Si, with 3 Si at 2.55 to 2.56 Å and 1 Pt at 2.59 Å. Those two atoms are 2.59 Å apart. Its largest moments, in μB, are 0.23 on Si and 0.20 on Pt.", "energy_eV": {"HSE06": -17280.328}, "of_which_Kumagai_Oba_correction_eV": 0.176, "nearest_atoms": ["Pt -0.71 0.77 -0.77", "Sn 0.71 -0.77 0.77", "Si -2.04 -0.81 -1.88", "Si -2.03 1.89 0.80", "Si 0.86 2.01 -2.00", "Si -0.75 -2.24 2.24", "Si 2.20 -2.23 -0.71", "Si 2.20 0.71 2.23"]}, {"method": "HSE06, with r²SCAN's change to the finer mesh in its energy", "charge": 0, "stable_for_fermi_levels_eV": [0.36, 0.99], "net_spin_μB": 0, "structure": "One Pt lies 0.38 Å from a 4-fold site of Si, with 3 Si at 2.31 to 2.33 Å and 1 Sn at 2.59 Å. One Sn lies on a 4-fold site of Si, with 3 Si at 2.55 to 2.56 Å and 1 Pt at 2.59 Å. Those two atoms are 2.59 Å apart.", "energy_eV": {"HSE06": -17279.965}, "of_which_Kumagai_Oba_correction_eV": 0, "nearest_atoms": ["Pt -0.68 0.79 -0.77", "Sn 0.68 -0.79 0.77", "Si -2.07 1.70 0.84", "Si -2.04 -0.83 -1.73", "Si 0.95 1.93 -1.97", "Si -0.74 -2.28 2.27", "Si 2.20 -2.28 -0.66", "Si 2.20 0.64 2.26"], "next_state_found": {"method": "HSE06, with r²SCAN's change to the finer mesh in its energy", "higher_by_eV": {"HSE06": 0.09}, "net_spin_μB": 2, "structure": "One Pt lies 0.34 Å from a 4-fold site of Si, with 3 Si at 2.33 Å and 1 Sn at 2.58 Å. One Sn lies on a 4-fold site of Si, with 3 Si at 2.55 to 2.56 Å and 1 Pt at 2.58 Å. Those two atoms are 2.58 Å apart. Its largest moments, in μB, are 0.43 on Pt, 0.24 on Si, 0.23 on Si and 0.23 on Si."}}, {"method": "HSE06, with r²SCAN's change to the finer mesh in its energy", "charge": -1, "stable_for_fermi_levels_eV": [0.99, 1.14], "net_spin_μB": 1, "structure": "One Pt lies 0.40 Å from a 4-fold site of Si, with 3 Si at 2.31 to 2.32 Å and 1 Sn at 2.56 Å. One Sn lies on a 4-fold site of Si, with 3 Si at 2.55 to 2.56 Å and 1 Pt at 2.56 Å. Those two atoms are 2.56 Å apart. Its largest moments, in μB, are 0.23 on Pt, 0.16 on Si and 0.14 on Si.", "energy_eV": {"HSE06": -17278.978}, "of_which_Kumagai_Oba_correction_eV": 0.015, "nearest_atoms": ["Pt -0.77 0.69 0.76", "Sn 0.77 -0.69 -0.76", "Si -1.76 1.94 -0.91", "Si 0.90 1.92 1.78", "Si -1.90 -0.96 1.93", "Si 2.29 0.68 -2.28", "Si -0.63 -2.23 -2.26", "Si 2.27 -2.22 0.64"]}, {"method": "HSE06, with r²SCAN's change to the finer mesh in its energy", "charge": -2, "stable_for_fermi_levels_eV": null, "net_spin_μB": 0, "structure": "One Pt lies 0.42 Å from a 4-fold site of Si, with 3 Si at 2.29 to 2.30 Å and 1 Sn at 2.54 Å. One Sn lies on a 4-fold site of Si, with 1 Pt at 2.54 Å and 3 Si at 2.55 to 2.57 Å. Those two atoms are 2.54 Å apart.", "energy_eV": {"HSE06": -17277.611}, "of_which_Kumagai_Oba_correction_eV": 0.222}], "search": {"charges_tried": [-4, -3, -2, -1, 0, 1, 2, 3, 4], "r2SCAN_relaxations_in_the_small_cell": 442, "r2SCAN_relaxations_in_the_main_cell": 15, "HSE06_relaxations": 6}, "host_crystal": {"lattice": "relaxed in r²SCAN", "primitive_cell_Å": ["0.0000 2.7221 -2.7221", "-2.7221 -2.7221 0.0000", "0.0000 2.7221 2.7221"], "atoms_Å": ["Si -2.0415 0.6805 -2.0416", "Si -0.6805 2.0416 2.0416"], "static_permittivity_in_r2SCAN_xx_yy_zz": [11.7, 11.7, 11.7], "supercells": {"small": {"atoms": 64, "nearest_image_Å": 10.9}, "main": {"atoms": 216, "nearest_image_Å": 16.3, "matrix": [[-3, -6, -3], [-3, 0, 3], [-3, 0, -3]], "k_point": [0.23, -0.23, -0.25]}, "large": {"atoms": 512, "nearest_image_Å": 21.8}}}, "notes_on_the_results": {"notes_with_values_in_HSE06_unless_they_name_another_method": ["Pt_Si–Sn_Si(0) has another spin within 0.1 eV, so its spin is undecided.", "Pt_Si(0) has another spin within 0.1 eV, so its spin is undecided.", "Pt_Si(-1) has another spin within 0.1 eV, so its spin is undecided."]}, "run_times": ["search of many r²SCAN relaxations, four at a time, in the small cell, 12 runs (64 atoms): 472 to 1,258 s each on 16 vCPUs (AMD EPYC, Intel Xeon).", "r²SCAN relaxation, in the main cell, 19 runs: 70 to 483 s each on 8 vCPUs (AMD EPYC).", "HSE06 band edges, in the primitive cell (2 atoms): 7 s on 32 vCPUs (AMD EPYC).", "r²SCAN band edges, in the primitive cell, 2 runs (2 atoms): 6 to 14 s each on 32 vCPUs (AMD EPYC).", "HSE06 relaxation, in the main cell, 7 runs: 7 to 19 s each on one H100.", "r²SCAN single point, in the main cell on 2×2×2 k-points, 16 runs: 87 to 397 s each on 16 vCPUs (AMD EPYC).", "r²SCAN single point, in the main cell, 6 runs: 66 to 151 s each on 8 vCPUs (AMD EPYC, Intel Xeon).", "r²SCAN relaxation, in the large cell: 113 s on 32 vCPUs (AMD EPYC).", "r²SCAN relaxation, in the large cell, 5 runs: 9 to 27 s each on one H100."]}